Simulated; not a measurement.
{"series": "Al(CH3)2Br* → Al(CH3)Br* + CH3*, on the clean faces of conductors", "what_changes": "the face", "about": "These values are gathered from the members' own records, and the series may have further members that aren't given here. A pair of members is compared in the methods that have both. The methods disagree on it if two put it in opposite orders, each by more than any stated margin, and it's otherwise too close to tell if one is within that margin. Signs are counted likewise. A percentage is null where the mean size is within the margin. Agreement between methods doesn't show that they're right.", "quantities": [{"quantity": "the reaction's energy, in eV", "methods_and_checks": ["Plane-wave PAW DFT. rev-vdW-DF2 made the structures and vibrations, from starts that learned potentials proposed, and r²SCAN+rVV10, optB88-vdW and RPBE are single points on those structures. optB88-vdW is close kin to rev-vdW-DF2, so their agreement shows little, and RPBE has no dispersion, so it binds large fragments too weakly. A star marks what is adsorbed. Each fragment is alone in its cell on a clean face, where a film that grows is crowded and rough. Energies are electronic, with no zero-point energy unless they say so. Against 9 binding energies of H, O and small molecules on Ru, Rh and Ir, derived from measurements, the mean absolute error was 0.33 eV (29% of the mean size) in rev-vdW-DF2, 0.49 (43%) in r²SCAN+rVV10, 0.33 (29%) in optB88-vdW and 0.29 (25%) in RPBE. In rev-vdW-DF2, all of them were too strong. RPBE's error is mostly that of NH₃ and two alkanes, which it binds too weakly or not at all. In rev-vdW-DF2, 7 differences between them of over 0.2 eV (0.61 on average) were 25% off, and 100% had the right sign. So rev-vdW-DF2 missed our pass mark (0.2 eV and 25%, with differences under 50% off and 85% right in sign). Trends between faces are barely tested. No measured case had a halogen, a precursor or a large ligand, or was on Mo or a compound. In all 26 whole reactions that were checked against tabulated enthalpies (of metal halides, carbonyls and RuO₄), all four methods put the way from the gaseous precursor to the film too far uphill, by a mean 1.6 to 1.9 eV a molecule (47% to 57% of the mean size). Their spread doesn't show this error, and how it's shared among the steps is unknown."], "members": [{"member": "Al₃Sc(111)", "rev-vdW-DF2": -0.15, "r²SCAN+rVV10": -0.22, "optB88-vdW": -0.09, "RPBE": -0.08}, {"member": "Al₃Ta(110)", "rev-vdW-DF2": 0.24, "r²SCAN+rVV10": 0.36, "optB88-vdW": 0.22, "RPBE": 0.09}, {"member": "Al₃Ti(110)", "rev-vdW-DF2": -0.18, "r²SCAN+rVV10": -0.19, "optB88-vdW": -0.18, "RPBE": -0.32}, {"member": "D0₂₃-ZrAl₃(110)", "rev-vdW-DF2": -0.05, "r²SCAN+rVV10": 0.03, "optB88-vdW": -0.06, "RPBE": -0.21}, {"member": "Mo(111)", "rev-vdW-DF2": 0.05, "r²SCAN+rVV10": 0.04, "optB88-vdW": 0.07, "RPBE": 0.08}, {"member": "Mo(321)", "rev-vdW-DF2": -0.49, "r²SCAN+rVV10": -0.59, "optB88-vdW": -0.4, "RPBE": -0.56}, {"member": "γ-TiAl(110)", "rev-vdW-DF2": -0.01, "r²SCAN+rVV10": 0.07, "optB88-vdW": -0.03, "RPBE": -0.15}], "agreement": {"margin": 0.05, "all methods but RPBE": {"on_each_member's_sign": {"agree": 4, "disagree": 0, "too_close_to_tell": 3}, "on_each_pair's_order": {"agree": 16, "disagree": 0, "too_close_to_tell": 5}}, "all methods": {"on_each_member's_sign": {"agree": 4, "disagree": 1, "too_close_to_tell": 2}, "on_each_pair's_order": {"agree": 14, "disagree": 2, "too_close_to_tell": 5}}, "r²SCAN+rVV10 against rev-vdW-DF2": {"on_each_member's_sign": {"agree": 4, "disagree": 0, "too_close_to_tell": 3}, "on_each_pair's_order": {"agree": 17, "disagree": 0, "too_close_to_tell": 4}, "mean_difference": 0.0129, "mean_absolute_difference_as_percent_of_the_mean_size": 40.2, "mean_absolute_difference_in_changes_between_members_as_percent_of_their_mean_size": 37.6}, "optB88-vdW against rev-vdW-DF2": {"on_each_member's_sign": {"agree": 4, "disagree": 0, "too_close_to_tell": 3}, "on_each_pair's_order": {"agree": 18, "disagree": 0, "too_close_to_tell": 3}, "mean_difference": 0.0171, "mean_absolute_difference_as_percent_of_the_mean_size": 18.8, "mean_absolute_difference_in_changes_between_members_as_percent_of_their_mean_size": 18.6}, "RPBE against rev-vdW-DF2": {"on_each_member's_sign": {"agree": 4, "disagree": 0, "too_close_to_tell": 3}, "on_each_pair's_order": {"agree": 16, "disagree": 2, "too_close_to_tell": 3}, "mean_difference": -0.08, "mean_absolute_difference_as_percent_of_the_mean_size": 65.0, "mean_absolute_difference_in_changes_between_members_as_percent_of_their_mean_size": 40.1}}}, {"quantity": "the barrier, as the rise from the reactants to the highest of them, the top and the products, in eV", "methods_and_checks": ["Plane-wave PAW DFT. rev-vdW-DF2 made the structures and vibrations, from starts that learned potentials proposed, and r²SCAN+rVV10, optB88-vdW and RPBE are single points on those structures. optB88-vdW is close kin to rev-vdW-DF2, so their agreement shows little, and RPBE has no dispersion, so it binds large fragments too weakly. A star marks what is adsorbed. Each fragment is alone in its cell on a clean face, where a film that grows is crowded and rough. Energies are electronic, with no zero-point energy unless they say so. Against 15 barriers of small molecules on Ru, Rh, Ir and NiAl, derived from measurements (three are those of functionals that match molecular beams, one of them RPBE), the mean absolute error was 0.41 eV (46% of the mean size) in rev-vdW-DF2, 0.50 (55%) in r²SCAN+rVV10, 0.35 (39%) in optB88-vdW and 0.16 (18%) in RPBE. On average rev-vdW-DF2 put the 7 from the gas 0.56 eV (77%) too low, the 5 splittings on the surface 0.29 eV (31%) too low and the 3 recombinations 0.28 eV (22%) too high. In rev-vdW-DF2, 29 differences between them of over 0.2 eV (0.87 on average) were 58% off, and 86% had the right sign. So rev-vdW-DF2 missed our pass mark (0.2 eV and 25%, with differences under 50% off and 85% right in sign). RPBE met it. Trends between faces are barely tested. No measured case had a halogen, a precursor or a large ligand, or was on Mo or a silicide. In all 26 whole reactions that were checked against tabulated enthalpies (of metal halides, carbonyls and RuO₄), all four methods put the way from the gaseous precursor to the film too far uphill, by a mean 1.6 to 1.9 eV a molecule (47% to 57% of the mean size). Their spread doesn't show this error, and how it's shared among the steps is unknown."]}]}